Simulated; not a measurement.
{"formula": "K2ThBr4Cl2", "space_group": "C2/m", "property": "band gap", "method": {"name": "HSE06, without phonons or spin–orbit coupling, but for the values that name the coupling", "program": "dft"}, "notes": ["The change that spin–orbit coupling makes to the gap is from HSE06 made self-consistent with it."], "values": {"band_gap_eV": 5.38, "gap_type": "direct", "valence_top_at": "Γ", "conduction_bottom_at": "Γ", "least_direct_gap_eV": 5.38, "band_gap_with_spin_orbit_eV": 5.33, "least_direct_gap_with_spin_orbit_eV": 5.33}, "structure": {"cell": {"a": 12.831, "b": 7.67, "c": 7.713, "beta": 126.03}, "sites": [["K", "4i", 0.2432, 0, 0.7407], ["Th", "2a", 0, 0, 0], ["Br", "8j", 0.0513, 0.2577, 0.3053], ["Cl", "4i", 0.2473, 0, 0.1477]], "relaxed_in": "r²SCAN+rVV10", "starting_structure": "a calculated one, made by putting other elements into a structure from the Materials Project or the Crystallography Open Database and relaxing it with the learned potential PET-OMat"}, "ground_state": {"method": "r²SCAN+rVV10", "program": "dft", "energy_above_hull_meV_per_atom": 37, "band_gap_eV": 4.57, "band_gap_with_spin_orbit_eV": 4.49, "magnetic_order": "none"}, "notes_on_the_results": {"on_the_method": {"known_error": "In our tests on ten ionic halides to which it gave 4 to 6 eV, HSE06 was 1.1 to 2.6 eV narrower than the measured band gap."}}, "run_times": {"this_property": ["HSE06 single point with band energies, 2 runs (9 atoms, 16 k-points): 6 s (bands at 1 k-point) and 15 s (bands at 3 k-points) on 16 vCPUs.", "HSE06+SOC single point with band energies (9 atoms, 16 k-points, bands at 1 k-point): 30 s on 16 vCPUs (AMD EPYC).", "Together these used 14 vCPU-minutes."]}}